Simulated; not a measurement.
{"formula": "GaAlAs2", "space_group": "P-4m2", "property": "a dopant's or impurity's charge states, levels and formation energy", "of": {"defect": "Si on Ga's site"}, "series": ["Guests on Ga's site in GaAlAs2 (P-4m2)", "Si on Ga's site in different crystals"], "results": {"r²SCAN": {"method": {"name": "r²SCAN supercell at one k-point, searched from several starting structures in PBEsol, corrected for its size, and set against HSE06's band edges, with the energies of the states that are stable or nearly so from a larger supercell of 96 atoms at four k-points", "program": "VASP 6.6.1 for the supercells and the alignment of the band edges, and our DFT code for the host's permittivities, gap in HSE06 and competing phases, with our own scripts for the search, the relaxations and the size correction", "known_error": "As it's run here, 16 levels of single donors were 0.12 eV from measured ones on average, or 39% of their mean depth. It gave no value for 4 more, which may be the harder ones. The tests of the method as it's run here weren't blind: the calculation, and our rules for which values count, were refined after results on those cases had been seen, though nothing was fitted to them. With earlier builds and no larger supercell, a blind test missed our pass mark on 20 donors, whose depths were 0.15 eV from measured ones on average (75% of the mean depth). Formation energies were checked only for 8 interstitial 3d metals in Si, and were 0.43 eV (16%) from measured ones on average, and mostly too low.", "formation_energies": "They are VASP's, all lowered by 0.01 eV, which is our DFT code's difference from it on single points at a charge of +1, each with its own elements. That is because VASP's PAW files here are lighter."}, "values": {"host_band_gap_in_HSE06_eV": 1.85, "stable_charges": [1, 0], "transition_levels": [{"charges": "+1/0", "rests_on": "a hydrogen-like model with r²SCAN's band mass", "above_valence_band_eV": 1.83, "below_conduction_band_eV": 0.02, "kind": "shallow donor"}], "formation_energy_with_fermi_level_at_valence_band_top_eV": {"+1": -0.54, "0": 1.29, "-1": 3.28}, "formation_energy_with_fermi_level_in_mid_gap_eV": 0.38, "growth_for_these_energies": {"favours_the_defect": "most", "chemical_potentials_from_elements_at_0_K_eV": {"Si": 0.0, "Ga": -0.66}, "in_equilibrium_with": ["solid SiAs (structure by analogy)", "solid GaAs from the Materials Project"]}}, "bader_charges": {"method": "Bader's partition of r²SCAN's density in our DFT code, on VASP's structures and spins, in units of e. They are usually much smaller than formal charges.", "by_the_cell's_charge": {"+1": {"guest": 1.22, "atom_that_it_replaces": 0.79, "nearest_neighbours": [{"element": "As", "count": 4, "mean_charge": -1.43, "in_the_perfect_crystal": -1.45}]}}}, "second_code": {"method": "Our DFT code repeated the stable states in r²SCAN as single points on VASP's structures and spins, with its own PAW files and its own energies of the elements. It then searched each for a lower electronic state, with the spin free and the atoms held. The structures, the band edges, any change in a larger supercell and any hydrogen-like estimate are taken from the first calculation, so those aren't checked.", "formation_energy_from_the_elements_in_mid_gap": {"VASP_eV": 1.05, "dft_eV": 1.04, "difference_as_percent": -1.1}, "search_by_charge": {"+1": "It found no state more than 0.05 eV lower."}}}, "HSE06": {"method": {"name": "HSE06 supercell at one k-point, with the atoms relaxed from where r²SCAN left them after a search in PBEsol, and corrected for its size, with r²SCAN's changes of energy in a larger supercell of 96 atoms at four k-points", "program": "Our DFT code, after the semilocal runs in VASP 6.6.1, with our own scripts for the search, the relaxations and the size correction", "known_error": "As it's run here, 19 levels of single donors were 0.10 eV from measured ones on average, or 32% of their mean depth. It gave no value for 1 more, which may be the harder ones. The tests of the method as it's run here weren't blind: the calculation, and our rules for which values count, were refined after results on those cases had been seen, though nothing was fitted to them. With an earlier build of VASP, no larger supercell and the atoms held, a blind test missed our pass mark on 20 donors, whose depths were 0.13 eV from measured ones on average (59% of the mean depth)."}, "values": {"host_band_gap_eV": 1.85, "stable_charges": [1, 0], "transition_levels": [{"charges": "+1/0", "above_valence_band_eV": 1.75, "below_conduction_band_eV": 0.1, "doubt": "One of its states may have a widely spread carrier, so it is less sure"}]}}, "DD-RSH-CAM": {"method": {"name": "DD-RSH-CAM supercell at one k-point, with the atoms relaxed from where r²SCAN left them after a search in PBEsol, and corrected for its size, with r²SCAN's changes of energy in a larger supercell of 96 atoms at four k-points", "program": "Our DFT code, after the semilocal runs in VASP 6.6.1, with our own scripts for the search, the relaxations and the size correction", "known_error": "As it's run here, 20 levels of single donors were 0.15 eV from measured ones on average, or 50% of their mean depth, and mostly too deep. The tests of the method as it's run here weren't blind: the calculation, and our rules for which values count, were refined after results on those cases had been seen, though nothing was fitted to them. With an earlier build of VASP, no larger supercell and the atoms held, a blind test missed our pass mark on 17 donors, whose depths were 0.19 eV from measured ones on average (79% of the mean depth)."}, "values": {"host_band_gap_eV": 2.01, "stable_charges": [1, 0], "transition_levels": [{"charges": "+1/0", "above_valence_band_eV": 1.77, "below_conduction_band_eV": 0.24, "doubt": "One of its states may have a widely spread carrier, so it is less sure"}]}}}, "agreement": "The functionals r²SCAN, HSE06 and DD-RSH-CAM agree that this defect can turn positive (a donor level), and that it is stable at a charge of +1 and 0. A level counts here however deep it is, and needn't dope the crystal. The one level that can be compared is (+1/0): r²SCAN, HSE06 and DD-RSH-CAM put it 99%, 95% and 88% of the way up their gaps, and differ by 11% of the gap. In r²SCAN it is taken as shallow, with a hydrogen-like model's depth. These results aren't independent: the hybrids start from r²SCAN's structures and spins, or from each other's, and try no other charge, and r²SCAN takes HSE06's band edges.", "formation_energy_from_the_elements_in_mid_gap": {"about": "The guest comes from its element at 0 K, and any atom that it replaces returns to its own, so no compound limits their chemical potentials. The Fermi level is in the middle of HSE06's gap, and each method has its own lowest charge there. The elements have r²SCAN's structures and magnetic orders in each method, but for weak moments and moves worth under 0.05 eV, and any change that r²SCAN found in a larger supercell is added in each. Unless it's noted otherwise, the r²SCAN and rev-vdW-DF2 values are VASP's, shifted by our DFT code's difference from it on single points in r²SCAN. The HSE06 value comes from the same code and supercells as its levels, with no dispersion forces. The rev-vdW-DF2 value comes from single points in VASP on r²SCAN's structures and spins, at each charge within 0.5 eV of the lowest in r²SCAN. HSE06's and rev-vdW-DF2's formation energies haven't been checked against measurements.", "r²SCAN": {"program": "VASP, shifted towards our DFT code", "charge": 1, "energy_eV": 1.04}, "HSE06": {"program": "our DFT code", "charge": 1, "energy_eV": 1.01, "by_charge_with_fermi_level_at_valence_band_top_eV": {"+1": 0.09, "0": 1.83}}, "rev-vdW-DF2": {"program": "VASP, shifted towards our DFT code", "charge": 1, "energy_eV": 0.87}, "agreement": {"on_the_sign": "they agree", "spread_eV": 0.17, "spread_as_percent_of_the_mean_size": 17}}, "explaining_quantities": {"about": "These are for the first supercell, and the charges that came out stable, except those whose energy is only an estimate. Each functional relaxes from the last one's structure, and stops once it's predicted to gain under 8 meV more (16 in r²SCAN, after its first step), so distances may be a few hundredths of an Å off its own minimum, or still the last one's. One k-point can split bonds that should be equal, by as much as 6% for a soft centre in a narrow gap, and so a splitting of that size doesn't show a real distortion. A guest's move off its site may be false too. Orbitals are Kohn–Sham ones at the supercell's one k-point, which misses the band edges, and count from that functional's own valence-band top with no correction for the cell's charge, so they aren't transition levels. The nearest atoms needn't all be bonded.", "host_band_edges_on_r²SCAN's_structure_with_the_mean_potentials_aligned": {"r²SCAN": {"valence_band_top_eV": 0.0, "conduction_band_bottom_eV": 1.45}, "HSE06": {"valence_band_top_eV": -0.2, "conduction_band_bottom_eV": 1.65}}, "host_static_permittivity_in_r²SCAN_principal_values": [11.8, 11.8, 11.8], "r²SCAN": {"moments_and_shares": "within VASP's atomic spheres", "nearest_atoms_of_the_replaced_atom_Å": {"As": [2.46, 2.46, 2.46, 2.46]}, "by_charge": {"+1": {"no_atom_moved_in_this_functional": true, "nearest_atoms_Å": {"As": [2.39, 2.39, 2.4, 2.4]}, "guest_off_its_site_Å": 0.01, "largest_move_of_a_host_atom_Å": 0.07, "the_cell's_moment_μB": 0, "highest_filled_orbital": {"eV": -0.22, "percent_on_the_guest": 0}, "lowest_empty_orbital": {"eV": 1.89, "percent_on_the_guest": 13}}}}, "HSE06": {"moments_and_shares": "Hirshfeld's and Voronoi's, in our DFT code", "nearest_atoms_of_the_replaced_atom_Å": {"As": [2.46, 2.46, 2.46, 2.46]}, "by_charge": {"+1": {"no_atom_moved_in_this_functional": true, "nearest_atoms_Å": {"As": [2.39, 2.39, 2.4, 2.4]}, "guest_off_its_site_Å": 0.01, "largest_move_of_a_host_atom_Å": 0.07, "the_cell's_moment_μB": 0, "highest_filled_orbital": {"eV": -0.25, "percent_on_the_guest": 1}, "lowest_empty_orbital": {"eV": 2.27, "percent_on_the_guest": 10}}, "0": {"no_atom_moved_in_this_functional": true, "nearest_atoms_Å": {"As": [2.41, 2.4, 2.41, 2.42]}, "guest_off_its_site_Å": 0.08, "largest_move_of_a_host_atom_Å": 0.12, "the_cell's_moment_μB": 1, "moment_on_the_guest_μB": 0.14, "highest_filled_orbital": {"eV": 1.84, "percent_on_the_guest": 14}, "lowest_empty_orbital": {"eV": 2.34, "percent_on_the_guest": 9}}}}, "DD-RSH-CAM": {"moments_and_shares": "Hirshfeld's and Voronoi's, in our DFT code", "nearest_atoms_of_the_replaced_atom_Å": {"As": [2.46, 2.46, 2.47, 2.47]}, "by_charge": {"+1": {"nearest_atoms_Å": {"As": [2.38, 2.39, 2.39, 2.39]}, "guest_off_its_site_Å": 0.01, "largest_move_of_a_host_atom_Å": 0.09, "the_cell's_moment_μB": 0, "highest_filled_orbital": {"eV": -0.25, "percent_on_the_guest": 1}, "lowest_empty_orbital": {"eV": 2.35, "percent_on_the_guest": 9}}, "0": {"no_atom_moved_in_this_functional": true, "nearest_atoms_Å": {"As": [2.41, 2.41, 2.41, 2.43]}, "guest_off_its_site_Å": 0.08, "largest_move_of_a_host_atom_Å": 0.12, "the_cell's_moment_μB": 1, "moment_on_the_guest_μB": 0.13, "highest_filled_orbital": {"eV": 1.79, "percent_on_the_guest": 13}, "lowest_empty_orbital": {"eV": 2.4, "percent_on_the_guest": 9}}}}}, "structure": {"host": {"relaxed_in": "r²SCAN", "relaxed_by": "our DFT code", "cell": {"a": 4.014, "c": 5.669}, "sites": [["Ga", "1a", 0, 0, 0], ["Al", "1c", 0.5, 0.5, 0.5], ["As", "2g", 0, 0.5, 0.2507]], "starting_structure": "an ordered model of a disordered alloy, made by putting other elements into a structure from the Materials Project or the Crystallography Open Database and relaxing it with the learned potential PET-OMat"}, "defect_in_r²SCAN": {"supercell_vectors_Å": [[-4.014, -8.028, -5.669], [4.014, -8.028, 5.669], [-8.028, 4.014, 5.669]], "the_16_nearest_atoms_from_the_guest_by_charge_Å": {"+1": [["As", -0.01, 1.95, 1.38], ["As", -1.96, 0.01, -1.38], ["As", 1.96, 0.0, -1.38], ["As", 0.0, -1.96, 1.38], ["Al", -1.97, -2.02, -2.83], ["Al", 2.03, 1.97, 2.83], ["Al", -1.97, 2.03, -2.83], ["Al", 1.98, -2.02, -2.83], ["Al", -2.02, -1.98, 2.83], ["Al", 1.99, 2.02, -2.83], ["Al", -2.03, 1.98, 2.84], ["Al", 2.03, -1.98, 2.84], ["Ga", -4.02, 0.01, 0.05], ["Ga", 4.02, -0.01, 0.03], ["Ga", 0.02, 4.03, -0.03], ["Ga", 0.0, -4.03, -0.03]]}}}, "notes": {"on all the methods": ["Charges from +1 to −1 were calculated, in a supercell of 48 atoms whose images lie 10.6 Å apart. There, at one mean-value k-point, away from Γ, VASP relaxed 33 defect structures with PBEsol, and then, with r²SCAN, the best at each charge that the defect held. A relaxation stops, often at its first step in the second functional, once it is predicted to gain under 4 meV more in the first or 8 meV in the second (16 after its first step), and that gain is counted. One that runs out of steps may have up to 50 meV left. The size correction (after Kumagai and Oba) uses a static permittivity of 11.8. Of the structures in PBEsol, 20 began from random distortions, at charges of +1, 0 and −1. Where PBEsol left other forms near the best there, the lowest few were relaxed in r²SCAN too. Last, two in PBEsol began from the best structure of a nearby charge. That stage found no clearly lower state that is counted.", "Only the nearest neighbours are listed, so longer bonds may be left out.", "Every value leaves out spin–orbit coupling, which in r²SCAN narrows the host's gap by 0.10 eV (7%).", "The host was relaxed with its symmetry kept. On a coarser k-mesh that both codes took, VASP's gap with the supercell's PAW files differs from our DFT code's in HSE06 by −0.003 eV (−0.2%), and in DD-RSH-CAM by −0.003 eV (−0.2%).", "DD-RSH-CAM's share of exact exchange comes from the electronic permittivity in r²SCAN, and wasn't made self-consistent. Fitted to the screening in the random-phase approximation on r²SCAN's bands, its inverse range is 1.20 Å⁻¹.", "The search can still miss a lower structure. In 91 settled defects of a random sample, twelve further random starting structures at each charge that they held lowered the least energy at some Fermi level by over 0.1 eV in 11, in r²SCAN's first supercell. The median of those falls was 0.4 eV (17% of the gap), and the largest 1.9 eV. Counting unstable charges too, 27 of 424 states fell by over 0.1 eV. This record's values include no such further random structures.", "To scale any error here, 0.1 eV is 5.4% of this crystal's gap in HSE06. The tests and other runs of ours that the methods' notes cite mostly used earlier builds of the programs."], "on r²SCAN": ["Aligned by the mean electrostatic potential, HSE06's valence-band top lies 0.20 eV below r²SCAN's, and its conduction-band bottom 0.19 eV above r²SCAN's, whose gap is 1.45 eV with the supercell's settings. Unless it is said below, a deep level stays put while those edges move, so its depth changes by that edge's shift.", "With r²SCAN, VASP also relaxed the states that are stable or nearly so in a larger supercell, of 96 atoms whose images lie 13.9 Å apart, and corrected them likewise. That changed their energies by −0.01 eV at +1, −0.20 eV at 0 and 0.00 eV at −1. In that cell they and the perfect crystal were last relaxed with four k-points in place of one, which by itself changed their energies by up to 0.02 eV, except that a state with a trapped or a widely spread carrier kept one, and takes that change from a state without it. The results include those changes, while the structures are the first cell's. Any other charge takes the change of the nearest one that was repeated. Counting from the valence-band top, the first cell alone gave (+1/0) shallow, about 0.017 eV from the conduction-band bottom by a hydrogen-like model.", "The level (+1/0) is shallow: no deeper state of its electron was found by a search that began in PBEsol, and a hydrogen-like model with a calculated band mass of 0.17 free-electron masses binds it by roughly 0.017 eV. No negative state was found to be stable in the gap (though the crossing (+1/−1) lies only 0.07 eV inside the conduction band).", "At a charge of +1, it has 4 As at 2.39 Å, where Ga had 4 As at 2.46 Å.", "At a charge of −1 it or the atoms near it can rearrange, but the best such structure that was found misses being stable by 0.15 eV where it comes nearest: it has 3 As at 2.41 Å and 2 Al at 2.92 Å, where Ga had 4 As at 2.46 Å (of which 1 As is now 3.68 Å away), and lies 1.4 Å off the site.", "These energies put the crystal 4 meV per atom above its competing phases of other formulas, which is within the functional's error, so it is taken as level with them, which narrows the chemical potentials' range or fixes them.", "With the Fermi level less than 0.54 eV above the valence-band top its energy is below zero, so it would form until it had pushed the Fermi level back.", "The chemical potentials rest on energies at 0 K in r²SCAN, by our DFT code, of the elements, the host and any competing phases, each relaxed within its symmetry and searched for lower magnetic states in small cells. Those phases were picked from lists of known and predicted crystals by earlier calculations and learned potentials' estimates, so one may have been missed. Unmeasured cells that seem to be only the host with a little of the guest weren't counted.", "The formation energy depends only on the difference between the two chemical potentials, and other pairs may give the same.", "The potentials depend on a compound of which our lists have no measured structure. If it isn't really so stable, the defect would usually cost less."], "on HSE06": ["Our DFT code then relaxed the perfect cell and three of the defect's structures in HSE06, on the same lattice. The perfect cell's atoms hardly moved. The valence-band top and the gap of 1.85 eV are HSE06's by our DFT code for the crystal's own cell, whose atoms were relaxed likewise, but on a k-mesh and with its symmetry kept. That hardly changed the gap.", "A carrier is widely spread in the hybrid. Such an electron's level is less sure.", "At each structure's end our DFT code searched for a lower electronic state, with the net spin free. The atoms were held in that search, so it can miss a state that is lower only once they have moved. For the states that count it found none more than 0.03 eV lower.", "With r²SCAN, VASP also relaxed the states that are stable or nearly so in a larger supercell, of 96 atoms whose images lie 13.9 Å apart, and corrected them likewise. That changed their energies by −0.01 eV at +1, −0.20 eV at 0 and 0.00 eV at −1. In that cell they and the perfect crystal were last relaxed with four k-points in place of one, which by itself changed their energies by up to 0.02 eV, except that a state with a trapped or a widely spread carrier kept one, and takes that change from a state without it. HSE06 wasn't run in that cell, and its energies at those charges are given the same changes. Any other charge takes the change of the nearest one that was repeated.", "As the Fermi level rises through the gap, the defect's charge goes from +1 to 0. (+1/0) lies 1.75 eV above the valence-band top and 0.10 eV below the conduction-band bottom. No negative state was found to be stable in the gap (though the crossing (0/−1) lies only 0.28 eV inside the conduction band).", "Counting from the valence-band top, the study from r²SCAN's energies, in the same gap, has (+1/0) shallow, about 0.017 eV from the conduction-band bottom by a hydrogen-like model.", "At a charge of +1, it has 4 As at 2.39 Å, where Ga had 4 As at 2.46 Å. At a charge of 0, with one unpaired electron and 32% of the atoms' spin on one Si and two As, it has 4 As at 2.41 Å, where Ga had 4 As at 2.46 Å.", "At a charge of −1 it can rearrange, but the best such structure that was found misses being stable by 0.28 eV where it comes nearest: it has 3 As at 2.41 Å and 2 Al at 2.92 Å, where Ga had 4 As at 2.46 Å (of which 1 As is now 3.62 Å away), and lies 1.4 Å off the site.", "The defect's own relaxation in HSE06 gained 0.00 eV at +1, 0.00 eV at 0 and 0.02 eV at −1. At a charge of 0 a carrier has a wide orbital, which in so small a cell gains up to 0.12 eV too much by exchange with itself, so it may be bound that much less."], "on DD-RSH-CAM": ["Our DFT code then relaxed the perfect cell and three of the defect's structures in DD-RSH-CAM, on the same lattice. The perfect cell's atoms moved by up to 0.01 Å, which gained 0.01 eV, and the defect's structures were given the same moves beforehand. The valence-band top and the gap of 2.01 eV are DD-RSH-CAM's by our DFT code for the crystal's own cell, whose atoms were relaxed likewise, but on a k-mesh and with its symmetry kept. That narrowed the gap by 0.01 eV. DD-RSH-CAM's share of exact exchange falls from 100% at short range to 10% at long range, which is the inverse of the crystal's electronic permittivity, and is half way between at 0.4 Å.", "A carrier is widely spread in the hybrid. Such an electron's level is less sure.", "At each structure's end our DFT code searched for a lower electronic state, with the net spin free. The atoms were held in that search, so it can miss a state that is lower only once they have moved. For the states that count it found none more than 0.03 eV lower.", "With r²SCAN, VASP also relaxed the states that are stable or nearly so in a larger supercell, of 96 atoms whose images lie 13.9 Å apart, and corrected them likewise. That changed their energies by −0.01 eV at +1, −0.20 eV at 0 and 0.00 eV at −1. In that cell they and the perfect crystal were last relaxed with four k-points in place of one, which by itself changed their energies by up to 0.02 eV, except that a state with a trapped or a widely spread carrier kept one, and takes that change from a state without it. DD-RSH-CAM wasn't run in that cell, and its energies at those charges are given the same changes. Any other charge takes the change of the nearest one that was repeated.", "As the Fermi level rises through the gap, the defect's charge goes from +1 to 0. (+1/0) lies 1.77 eV above the valence-band top and 0.24 eV below the conduction-band bottom. No negative state was found to be stable in the gap (though the crossing (0/−1) lies only 0.19 eV inside the conduction band).", "Counting from the valence-band top, the study from r²SCAN's energies, in HSE06's gap of 1.8 eV, has (+1/0) shallow, about 0.017 eV from the conduction-band bottom by a hydrogen-like model.", "At a charge of +1, it has 4 As at 2.39 Å, where Ga had 4 As at 2.46 Å. At a charge of 0, with one unpaired electron and 30% of the atoms' spin on one Si and two As, it has 4 As at 2.41 Å, where Ga had 4 As at 2.46 Å.", "At a charge of −1 it can rearrange, but the best such structure that was found misses being stable by 0.19 eV where it comes nearest: it has 3 As at 2.40 Å and 1 Al at 2.91 Å, where Ga had 4 As at 2.46 Å (of which 1 As is now 3.60 Å away), and lies 1.4 Å off the site.", "The defect's own relaxation in DD-RSH-CAM gained 0.00 eV at +1, 0.00 eV at 0 and 0.03 eV at −1. At a charge of 0 a carrier has a wide orbital, which in so small a cell gains up to 0.19 eV too much by exchange with itself, so it may be bound that much less.", "The following capture's numbers are only for information, and aren't settled, since a carrier has a wide orbital, which so small a cell confines. At a charge of 0 the defect can capture a hole from the valence-band top, which frees 1.77 eV. The atoms then move, by 1.7 amu^½ Å in mass-weighted distance, and give 0.14 eV to phonons, so the emission peaks at 1.63 eV. Of that relaxation, 0.03 eV is the correction for the cell's size, mostly for the ions' polarisation beyond it. The motion and its forces are only those within the cell. By the forces that set off that motion, the phonons' mean energy is 29 meV, and so the Huang–Rhys factor is 4.7. That makes the band 0.15 eV wide at half its height in the cold, and 0.21 eV at 300 K. The two states' parabolas cross 4.8 eV up, which is the classical barrier to capture without light. Any error in DD-RSH-CAM's gap passes into these energies."]}, "run_times": ["HSE06 single point, with a search for lower states, in our DFT code (48 atoms): 100 s on 8 vCPUs (AMD EPYC).", "HSE06 relaxation, with a search for lower states, in our DFT code, 4 runs (48 atoms): 65 to 524 s each on 8 vCPUs (AMD EPYC, Intel Xeon).", "HSE06 band edges of the host in our DFT code (4 atoms): 5 s on 16 vCPUs (AMD EPYC).", "HSE06 relaxation of the host's own cell in our DFT code (4 atoms): 9 s on 8 vCPUs (AMD EPYC).", "HSE06 band edges of the host in our DFT code (4 atoms): 15 s on 8 vCPUs (Intel Xeon).", "DD-RSH-CAM single point, with a search for lower states, in our DFT code, 2 runs (48 atoms): 183 to 248 s each on 8 vCPUs (AMD EPYC, Intel Xeon).", "DD-RSH-CAM relaxation, with a search for lower states, in our DFT code, 4 runs (48 atoms): 120 to 1,643 s each on 8 vCPUs (AMD EPYC, Intel Xeon).", "DD-RSH-CAM band edges of the host in our DFT code (4 atoms): 6 s on 16 vCPUs (AMD EPYC).", "DD-RSH-CAM relaxation of the host's own cell in our DFT code (4 atoms): 11 s on 8 vCPUs (AMD EPYC).", "DD-RSH-CAM band edges of the host in our DFT code (4 atoms): 22 s on 8 vCPUs (Intel Xeon).", "HSE06 single point of a reference in our DFT code, 2 runs (2 to 4 atoms): 7 to 23 s each on 8 vCPUs (AMD EPYC).", "r²SCAN single point, with a search for lower states, in our DFT code, 2 runs (48 atoms): 27 to 134 s each on 8 vCPUs (AMD EPYC, Intel Xeon).", "r²SCAN single point of a reference in our DFT code, 2 runs (2 to 4 atoms): 2 to 4 s each on 8 vCPUs (AMD EPYC)."]}